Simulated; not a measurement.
{"formula": "C7H4N3OTl", "space_group": "P-1", "property": "effective masses", "method": {"name": "r²SCAN+rVV10 without spin–orbit coupling or phonons, as the bare bands' conductivity masses, averaged over each edge's carriers at 300 K", "program": "The DFT code and BoltzTraP2 26.3.1", "known_error": "We have no test on bands as narrow as its holes', whose masses depend strongly on the functional, and whose real carriers often hop as small polarons, while in our tests the electrons' masses of 12 semiconductors were 8% off HSE06's."}, "notes": ["A carrier's mass is the harmonic mean over directions.", "The distance to the next band is the least at one k-point, among the states within 0.1 eV of the edge.", "A density-of-states mass gives the effective density of states at 300 K, and can lie under the conductivity mass where a band isn't parabolic.", "Spin–orbit coupling on its heavy atoms can change the masses markedly.", "Values are capped at 50 mₑ. A heavier mass is only rough, and the interpolation's noise can make it far too light.", "Coordinates of k are in the reciprocal axes of the conventional cell.", "The remaining notes are on the crystal's structure and ground state.", "The gap in r²SCAN+rVV10 is typically 20 to 30% too narrow, by our tests."], "caution": "Some of these results are doubtful; see the notes after them.", "values": {"electron_mass_mₑ": 2.6, "electron_masses_by_direction_mₑ": {"at 13° from [1−11]": 1.8, "at 34° from a": 2.5, "at 28° from [1−1−1]": 5.8}, "electron_mass_within_layers_mₑ": 3.0, "electron_density_of_states_mass_mₑ": 2.7, "effective_density_of_conduction_states_at_300_K_per_cm3": 1.1e+20, "conduction_bottom_at": "zone-boundary point k = (0.5, 0, 0)", "distance_to_the_next_conduction_band_eV": 0.16, "hole_mass_mₑ": 9.2, "hole_masses_by_direction_mₑ": {"at 5° from the normal to the bc plane": 5.3, "at 4° from b": 7.3, "normal to the ab plane": "over 50"}, "hole_mass_within_layers_mₑ": 6.2, "hole_density_of_states_mass_mₑ": 7.3, "effective_density_of_valence_states_at_300_K_per_cm3": 4.9e+20, "valence_top_at": "Γ", "distance_to_the_next_valence_band_eV": 0.23}, "structure": {"cell": {"a": 3.644, "b": 9.449, "c": 11.804, "alpha": 68.33, "beta": 87.68, "gamma": 79.98}, "sites": [["Tl", "2i", 0.1456, 0.45, 0.3653], ["C", "2i", 0.0368, 0.0442, 0.2408], ["C", "2i", 0.0692, 0.1288, 0.1168], ["C", "2i", 0.09, 0.7163, 0.9311], ["C", "2i", 0.1662, 0.8786, 0.6892], ["C", "2i", 0.2133, 0.8824, 0.2957], ["C", "2i", 0.2795, 0.6497, 0.8542], ["C", "2i", 0.4129, 0.8084, 0.2206], ["O", "2i", 0.3614, 0.6593, 0.4528], ["N", "2i", 0.1952, 0.804, 0.4132], ["N", "2i", 0.3187, 0.7299, 0.7354], ["N", "2i", 0.4207, 0.2548, 0.8378], ["H", "2i", 0.062, 0.6499, 0.0269], ["H", "2i", 0.2025, 0.9392, 0.5926], ["H", "2i", 0.2224, 0.0754, 0.0581], ["H", "2i", 0.4031, 0.5279, 0.8871]], "relaxed_in": "r²SCAN+rVV10", "starting_structure": "a measured one from the Crystallography Open Database"}, "ground_state": {"method": "r²SCAN+rVV10", "program": "dft", "energy_above_hull_meV_per_atom": 366, "magnetic_order": "none"}, "notes_on_the_results": {"notes": ["Holes, whose edge lies at Γ: 5.32 mₑ at 5° from the normal to the bc plane, 7.35 at 4° from b and 920 normal to the ab plane, with a harmonic mean of 9.23. Within the layers the mass runs from 5.32 mₑ at 5° from the normal to the bc plane to 7.35 at 4° from b, with a harmonic mean of 6.17. Their density-of-states mass, with all bands and valleys, is 7.26 mₑ. At the edge's own wavevector, the next band lies 0.38 eV lower. Among the states within 0.1 eV of the edge, that vertical distance falls to about 0.23 eV.", "HSE06 puts the valence top at zone-boundary point k = (0.5, 0, −0.5), so the holes' masses may differ from these."]}, "run_times": {"this_property": ["r²SCAN+rVV10 single point with band energies, 5 runs (32 atoms, 32 k-points): from 12 s (bands at 74 k-points) to 26 s (bands at 305 k-points) on 16 vCPUs (AMD EPYC), summing to 97 s.", "BoltzTraP2, band interpolation and Boltzmann transport (32 atoms, 5 bands, 439 irreducible k-points): 6 s on 4 vCPUs (Intel Xeon).", "Together these used 26 vCPU-minutes."]}}